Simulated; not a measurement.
{"formula": "CsKHfO3", "space_group": "Cmcm", "property": "effective masses", "method": {"name": "r²SCAN without spin–orbit coupling or phonons, as the bare bands' conductivity masses, averaged over each edge's carriers at 300 K", "program": "The DFT code and BoltzTraP2 26.3.1", "known_error": "In our tests against HSE06 with spin–orbit coupling, r²SCAN's mean masses were 8% off for the electrons of 12 semiconductors and 13% off for the holes of nine, which were mostly too light."}, "notes": ["A carrier's mass is the harmonic mean over directions.", "The distance to the next band is the least at one k-point, among the states within 0.1 eV of the edge.", "Coordinates of k are in the reciprocal axes of the conventional cell.", "The remaining notes are on the crystal's structure and ground state.", "The gap in r²SCAN is typically 20 to 30% too narrow, by our tests."], "structure": {"cell": {"a": 6.488, "b": 12.452, "c": 5.928}, "sites": [["Cs", "4c", 0, 0.2387, 0.25], ["K", "4c", 0, 0.9172, 0.25], ["Hf", "4c", 0, 0.5498, 0.25], ["O", "4c", 0, 0.7033, 0.25], ["O", "8e", 0.2971, 0, 0]], "relaxed_in": "r²SCAN", "starting_structure": "a calculated one, made by putting other elements into a structure from the Materials Project or the Crystallography Open Database and relaxing it with the learned potential PET-OMat"}, "values": {"electron_mass_mₑ": 0.46, "electron_masses_by_direction_mₑ": {"along b": 0.38, "along a": 0.5, "along c": 0.51}, "electron_density_of_states_mass_mₑ": 0.45, "effective_density_of_conduction_states_at_300_K_per_cm3": 7.7e+18, "conduction_bottom_at": "Γ", "distance_to_the_next_conduction_band_eV": 1.13, "hole_mass_mₑ": 2.7, "hole_masses_by_direction_mₑ": {"along c": 0.99, "along a": 14, "along b": 39}, "hole_density_of_states_mass_mₑ": 5.2, "effective_density_of_valence_states_at_300_K_per_cm3": 2.9e+20, "valence_top_at": "zone-boundary point k = (0, 1, 0)", "distance_to_the_next_valence_band_eV": 0.04}, "ground_state": {"method": "r²SCAN", "program": "dft", "energy_above_hull_meV_per_atom": 0, "magnetic_order": "none"}, "run_times": {"this_property": ["r²SCAN single point with band energies, 2 runs (12 atoms, 48 k-points): 12 s (bands at 51 k-points) and 13 s (bands at 31 k-points) on 4 vCPUs.", "r²SCAN single point with band energies, 4 runs (12 atoms, 48 k-points): from 6 s (bands at 255 k-points) to 12 s (bands at 320 k-points) on 16 vCPUs (AMD EPYC), summing to 36 s.", "BoltzTraP2, band interpolation and Boltzmann transport (12 atoms, 7 bands, 578 irreducible k-points): 23 s on 4 vCPUs (AMD EPYC).", "Together these used 13 vCPU-minutes."]}}